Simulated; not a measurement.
{"formula": "Ca3Ag6Ga5", "space_group": "Pmmn", "property": "orbital make-up of the electronic states", "method": {"name": "r²SCAN, with Löwdin's projections of the states", "program": "our DFT code", "known_error": "In our tests on 61 crystals, our DFT code and VASP agreed within 0.05 eV on a centre and 1 point on a share nine times in ten, but another choice of orbitals often changes a share by 10 to 60% of itself, and typically moves a centre by 0.1 eV, or by 0.3 for an early metal's d and 0.7 for a metal's p."}, "notes": ["Our DFT code projects the states on free atoms' orbitals, made orthogonal by Löwdin's method, and our own script averages over energy, so counts and shares are approximate.", "A shell's centre is the mean energy of the middle 80% of its filled states, over all its element's atoms, and its marks are the means around their 10% and 90% points. Its count includes its share of the bonds, so a formally empty shell has one too.", "Energies are from the Fermi level, and states are counted down to −12 eV, or −17 for Ga 4s and Ga 4p. A shell may have gaps between its marks, so its centre is a mean and needn't be a level. Weight in a distant band can pull a mark far out, and the centre too.", "Densities of states are of both spins, and are converged to about 5%, except beside narrow peaks and in dips. Those at the Fermi level are averaged over about 0.1 eV, so beside a steep edge they take in its tail.", "The rest of the states lies in shells that aren't named, such as most elements' outer s, or in no orbital, as between the atoms. Most metals' empty p shells aren't projected on, so their neighbours' counts and shares take in part of that weight.", "The empty d shell of Ca is projected on for the shares, and not for the counts.", "The d shell of Ca is wide enough to take in part of the neighbours' states, so its weight at the Fermi level can be too high."], "values": {"filled_shells": {"Ag 4d": {"electrons_per_atom": 9.8, "centre_eV": -5.24, "lower_mark_eV": -6.1, "upper_mark_eV": -4.3}, "Ga 4s": {"electrons_per_atom": 1.4, "centre_eV": -6.32, "lower_mark_eV": -8.7, "upper_mark_eV": -1.8}, "Ga 4p": {"electrons_per_atom": 2.7, "centre_eV": -2.58, "lower_mark_eV": -6.2, "upper_mark_eV": -0.4}}, "states_at_the_fermi_level_per_eV_per_atom": 0.36, "mean_states_per_eV_per_atom_in_ranges_from_the_fermi_level": {"−1.5 to 0 eV": 0.39, "−0.3 to 0 eV": 0.37, "0 to 0.3 eV": 0.36, "0 to 1.5 eV": 0.35}, "shares_at_the_fermi_level_percent": {"Ga 4p": 55, "Ca 3d": 20, "Ag 4d": 8, "Ga 4s": 5, "the rest": 13}, "states_at_the_fermi_level_per_eV_per_atom_of_its_element": {"Ca 3d": 0.33, "Ag 4d": 0.063, "Ga 4s": 0.048, "Ga 4p": 0.56}}, "structure": {"origin_choice": 2, "cell": {"a": 4.52, "b": 13.522, "c": 9.168}, "sites": [["Ca", "2a", 0.25, 0.25, 0.2419], ["Ca", "4e", 0.25, 0.5482, 0.2538], ["Ag", "2b", 0.25, 0.75, 0.0676], ["Ag", "2b", 0.25, 0.75, 0.4418], ["Ag", "4e", 0.25, 0.1178, 0.9641], ["Ag", "4e", 0.25, 0.581, 0.6167], ["Ga", "2a", 0.25, 0.25, 0.744], ["Ga", "4e", 0.25, 0.1207, 0.5296], ["Ga", "4e", 0.25, 0.5825, 0.9027]], "relaxed_in": "r²SCAN", "starting_structure": "a calculated one from the Alexandria database"}, "ground_state": {"method": "r²SCAN", "program": "our DFT code", "energy_above_hull_meV_per_atom": 38, "magnetic_order": "none"}, "notes_on_the_results": {"notes": ["Within 1.5 eV of the Fermi level the density of states, per eV and atom and averaged over about 0.1 eV, is highest (0.41) at −0.45 eV. Within 1.5 eV of the Fermi level it is lowest (0.27) at the upper end of that range."]}, "run_times": {"this_property": ["Our DFT code, r²SCAN single point with density of states, 2 runs (28 atoms, 96 k-points, 525-point k-mesh for the density of states): 3.2 to 3.4 min each on 16 vCPUs (Intel Xeon).", "Of these, the runs added for the analysis of the shells (methods run: r²SCAN) used 51 vCPU-minutes.", "Of these, the runs added for the analysis of the Fermi level (methods run: r²SCAN) used 54 vCPU-minutes.", "A calculation may also rest on runs that weren't added for it."]}}